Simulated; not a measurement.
{"formula": "Ba3Fe3TaSi2O14", "space_group": "P321", "property": "magnetic ordering temperature, exchange couplings and magnons", "method": {"name": "r²SCAN+U (U = 2.5 eV on Fe) fit to collinear orders' energies, with a classical Monte Carlo", "program": "The DFT code and UppASD 6.0.2", "known_error": "On oxides and fluorides with a U it was mostly too low, and came within a quarter of the measured ordering temperature for 7 of 9 in our first test but only 1 of 11 in a second, where it gave 0.1 to 2 times the measured one, and it was far too high for a ferromagnetic iodide."}, "notes": ["These values belong to the calculated collinear order, which may well not be the real one, and another order would have others.", "The couplings are from the energies of collinear orders, with the relaxed crystal held. 11 runs were made, in cells of up to 46 atoms. The k-meshes have 16 to 36 points.", "The model leaves out anisotropy, which can hold a collinear order against a small gain.", "The Curie–Weiss temperature is much rougher than an ordering temperature, and can have the wrong sign where couplings compete.", "A coupling's neighbours are the number of such pairs that an atom of its first site has, on average.", "With the same couplings, quantum spins S would have mean-field and Curie–Weiss temperatures (S + 1)/S times as large as these classical ones.", "With a U the couplings and magnons may still be too strong. Classical spins order too low, which can hide that in the temperature.", "The values leave out spin–orbit coupling.", "The remaining notes are on the crystal's structure and ground state.", "In our tests on oxides, the gap in r²SCAN with a U missed measured ones by 0.5 eV on average, and was about as often too wide as too narrow.", "r²SCAN+U can choose the wrong magnetic order, or give one to a crystal that really has none."], "caution": "Some of these results are doubtful; see the notes after them.", "structure": {"cell": {"a": 8.58, "c": 5.248}, "sites": [["Ba", "3e", 0.4321, 0, 0], ["Fe", "3f", 0.7477, 0, 0.5], ["Ta", "1a", 0, 0, 0], ["Si", "2d", "1/3", "2/3", 0.5232], ["O", "2d", "1/3", "2/3", 0.2188], ["O", "6g", 0.101, 0.2158, 0.2233], ["O", "6g", 0.177, 0.7017, 0.6474]], "relaxed_in": "r²SCAN+U (U = 2.5 eV on Fe)", "starting_structure": "a calculated one from the Materials Project"}, "values": {"curie_temperature_K": null, "mean_field_temperature_K": null, "curie_weiss_temperature_K": -118, "model_keeps_the_order": false, "magnon_bandwidth_meV": null, "mean_spins_with_what_they_induce_μB": {"Fe": 5.0}, "chief_couplings": [{"pair": "Fe–Fe", "distance_Å": 3.75, "neighbours": 2, "spins": "67% opposed", "J_meV": -5.85}, {"pair": "Fe–Fe", "distance_Å": 5.25, "neighbours": 2, "spins": "parallel", "J_meV": -0.64}, {"pair": "Fe–Fe", "distance_Å": 5.65, "neighbours": 4, "spins": "67% opposed", "J_meV": -2.46}, {"pair": "Fe–Fe", "distance_Å": 6.45, "neighbours": 2, "spins": "67% opposed", "J_meV": -3.87}]}, "measured": ["The measured Weiss temperature is −160 K, from the magnetic susceptibility (Marty et al., arXiv:0903.4950, 2009).", "A measured Weiss temperature is the intercept of a fit, and depends on the range that is fitted and on the crystal field as well as on the exchange.", "Measured: Curie-Weiss temperature -160 K (from the magnetic susceptibility)."], "ground_state": {"method": "r²SCAN+U", "program": "dft", "energy_above_hull_meV_per_atom": 0, "magnetic_order": "ferrimagnetic", "kind_of_order_is_decided_in_this_method": false}, "notes_on_the_results": {"notes": ["They are fitted to E = −Σ J e·e over pairs of unit vectors, so a positive J favours parallel spins. There are 4 couplings, out to 6.4 Å, which take in those of longer bonds. The fit misses the energies by 0.02 meV per spin, where those energies span 20 meV per spin.", "All of one atom's couplings add up to: Fe +8.47 meV. In such a sum each counts as positive where it favours this order. In the model, parallel spins lie 20 meV per spin above this order, with the structure held.", "Cooled in UppASD, the model ends in a spiral or canted state, 4.7 meV per spin below this order. That gain is 52.8% of the cooled state's energy. In that state the Fe–Fe pairs at 3.75 Å that are parallel in this order have a mean cosine of −0.50, and the Fe–Fe pairs at 6.45 Å that are parallel in this order have a mean cosine of −0.98.", "In a classical Monte Carlo (UppASD) the cooled state orders at 38 K, against 69 K in mean field. Since that state isn't the collinear order that was calculated, neither of its temperatures is given as a value. In a ferrimagnet the Curie–Weiss temperature describes only the susceptibility far above the transition, and says little about the transition itself.", "The remaining notes are on the crystal's structure and ground state.", "The magnetic order is undecided, since most of the net moment is that of Fe spins, alone or in chains or layers, on which the other spins' couplings largely cancel, and no order was obtained that differs only in that these alternate.", "A non-collinear magnetic order, of which none was calculated, is likely to be lower."]}, "run_times": {"this_property": ["r²SCAN+U single point, 10 runs (spin-polarised): from 16 s (23 atoms, 36 k-points) to 74 s (46 atoms, 16 k-points) on 16 vCPUs, summing to 5.3 min.", "r²SCAN+U single point (23 atoms, 36 k-points, spin-polarised): 78 s on 4 vCPUs (Intel Xeon).", "UppASD, classical Heisenberg Monte Carlo temperature scan with the model's ground state (3 spins and 15 couplings per cell, supercells of some thousands of spins): 46 s on 16 vCPUs (AMD EPYC).", "Together these used 1.7 vCPU-hours."]}}